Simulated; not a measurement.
{"material": "amorphous Sn₅₉In₄₁ oxide", "family": "amorphous oxide semiconductors", "design": {"base": "Sn", "second": "In", "second_percent": 41, "third": null, "third_percent": 0, "fourth": null, "fourth_percent": 0}, "nominal_atomic_percent": {"In": 14.67, "O": 64.22, "Sn": 21.11}, "method": "One cell of this glass, which learned potentials quenched from the melt and DFT then relaxed. One cell's values scatter about the glass's. Springs kept the hot anions from pairing. So fast a quench leaves more disorder than a real glass has, and the composition may really crystallise or unmix. VASP then calculated the cells in r²SCAN+rVV10 at one k-point, without spin. A cell counts as relaxed if no force is over 0.15 eV/Å. A learned potential proposes how the ions follow a strain or a field, and directions in which it slides are pinned. That can leave one cell's modulus a fifth too high. The moduli are Voigt's averages, an upper bound. Neighbours are counted within 1.32 times the cation's usual distance to its three nearest anions, and their means are over the cations. The mean bond length averages each kind of bond's median. The formation energy is from the elements' crystals and molecules, whose runs had their own cutoff and k-meshes, with no correction. The electrons' responses are plain r²SCAN's. ε∞ is from our DFT code, by perturbation theory on a 3×3×3 mesh, with the cells as VASP had relaxed them. The ions' part of κ is VASP's, with Born charges from a finite field at one k-point. The spectrum is VASP's, of independent electrons on a 3×3×3 mesh, with the empty bands raised by HSE06's shift. Tauc's line is fitted where α is 30,000 to 200,000 per cm, and no gap is given where it ends well below the cells' lowest transitions. The index is at 633 nm, from our DFT code's ε∞, with that spectrum's dispersion.", "check_against_measurements": {"summary": "Against measurements on dense films and bulk glasses of oxides and oxynitrides, this method's mean error, and its root-mean-square error in a change, were: density 1% low and 5% (45 cases); Young's modulus 18% low and 21% (29 cases); index 1% high and 3% (34 cases); dielectric constant κ 3% low and 37% (76 cases); Tauc gap 13% low and 23% (31 cases, and 1 with no value). Over amorphous materials of all sorts, they were 1% high and 2% for 50 bond lengths, and 1% high and 13% for 53 coordination numbers. No formation energy or thermal conductivity was compared. Those cases had ε∞ from VASP's finite field at one k-point, so the index and κ with our DFT code's ε∞ haven't been compared with measurements.", "properties": {"density": {"bar": "met", "least_change_taken_as_resolved": "12%"}, "Young's modulus": {"bar": "missed, with an error in a change of 21% (23% among films), against a bar of 11% and 64% for predicting no change", "least_change_taken_as_resolved": "26%"}, "refractive index": {"bar": "missed, with an error in a change of 4.1% among films, against a bar of 3.5% and 19% for predicting no change", "least_change_taken_as_resolved": "7%"}, "dielectric constant κ": {"bar": "missed, with an error in a change of 37% (45% among films), against a bar of 15% and 90% for predicting no change", "least_change_taken_as_resolved": "57%"}, "mean bond length": {"bar": "missed, with an error in a change of 2.7% among films, against a bar of 2% and 22% for predicting no change", "least_change_taken_as_resolved": "4%"}, "mean coordination number": {"bar": "missed, with an error in a change of 13% (15% among films), against a bar of 10% and 69% for predicting no change", "least_change_taken_as_resolved": "17%"}}}, "atoms_in_the_cell": {"In": 16, "O": 66, "Sn": 21}, "density_g_per_cm3": 6.634, "youngs_modulus_gpa": 121.381, "mean_coordination": 5.757, "mean_bond_length_angstrom": 2.104, "formation_energy_ev_per_atom": -1.769, "static_dielectric_constant": 15.045, "refractive_index": 2.146, "bulk_modulus_gpa": 111.72, "shear_modulus_gpa": 46.015, "electronic_dielectric_constant": 4.337, "hse06_gap_between_levels_at_gamma_ev": 2.13, "failures": [], "structure_from_the_learned_potential": {"cubic_cell_side_angstrom": 11.062, "positions_angstrom": {"In": [[6.061, 2.4, 8.684], [10.039, 2.707, 7.447], [10.804, 9.116, 10.361], [1.418, 10.666, 2.305], [10.051, 4.346, 1.989], [3.7, 0.228, 10.568], [1.707, 5.306, 4.039], [5.282, 10.648, 7.663], [2.574, 2.792, 1.783], [0.697, 5.547, 7.022], [0.053, 8.729, 5.114], [6.675, 8.232, 5.908], [8.263, 10.671, 9.378], [0.104, 1.654, 10.656], [2.559, 8.289, 8.392], [9.293, 5.865, 4.915]], "O": [[0.601, 4.144, 5.3], [8.959, 0.834, 7.753], [6.935, 1.59, 1.969], [1.984, 9.112, 6.506], [10.92, 6.847, 5.68], [5.188, 6.904, 2.494], [10.458, 10.059, 6.507], [1.445, 9.832, 4.151], [8.701, 10.617, 2.055], [7.658, 8.164, 1.197], [3.103, 4.936, 9.364], [10.931, 0.879, 3.092], [1.63, 6.065, 0.806], [10.503, 4.735, 10.997], [0.167, 1.546, 6.164], [1.296, 1.326, 8.751], [5.026, 10.28, 0.753], [5.444, 1.575, 6.773], [3.189, 3.427, 7.024], [10.659, 5.919, 3.148], [9.505, 2.485, 0.985], [7.537, 3.099, 7.287], [5.321, 1.526, 4.236], [3.359, 4.571, 2.849], [4.432, 1.896, 1.368], [9.653, 4.691, 6.862], [5.347, 6.581, 5.454], [6.37, 0.416, 9.344], [2.159, 7.136, 3.054], [6.419, 4.0, 2.963], [1.693, 3.219, 10.804], [10.267, 8.541, 3.173], [2.524, 5.98, 5.958], [1.101, 9.084, 1.003], [8.292, 9.315, 4.933], [0.769, 4.018, 8.433], [2.43, 2.084, 4.041], [6.331, 7.223, 10.377], [3.82, 9.961, 8.955], [10.238, 7.356, 0.355], [4.759, 4.847, 0.482], [2.917, 0.457, 6.315], [9.658, 2.57, 9.436], [7.213, 9.827, 7.288], [1.028, 6.794, 8.821], [6.821, 3.161, 10.497], [8.066, 1.196, 4.817], [5.699, 4.866, 8.185], [4.121, 1.975, 9.468], [7.497, 4.643, 5.198], [0.86, 3.563, 2.599], [8.346, 5.461, 9.311], [4.212, 7.016, 8.105], [5.001, 3.906, 5.356], [8.04, 6.89, 6.652], [1.071, 9.692, 8.902], [3.96, 7.465, 0.167], [6.22, 9.496, 2.909], [10.002, 11.02, 10.518], [8.833, 8.646, 9.604], [4.933, 9.477, 5.893], [7.77, 6.993, 3.818], [3.625, 10.61, 3.176], [9.478, 3.082, 3.675], [1.958, 0.822, 0.708], [8.18, 5.197, 0.937]], "Sn": [[6.742, 2.688, 5.291], [4.232, 5.358, 6.72], [0.418, 7.425, 1.951], [6.191, 5.718, 3.858], [0.396, 2.423, 4.301], [8.609, 10.835, 6.168], [5.409, 0.3, 2.549], [5.653, 8.376, 1.075], [1.069, 10.98, 7.297], [8.727, 3.861, 10.546], [5.909, 3.287, 1.216], [7.717, 5.131, 7.42], [3.784, 2.169, 5.516], [3.467, 6.172, 1.676], [3.214, 9.903, 5.029], [4.808, 6.022, 9.813], [8.263, 8.931, 2.953], [8.911, 1.38, 2.64], [2.512, 2.968, 8.86], [8.347, 6.99, 10.742], [1.129, 5.238, 10.135]]}}, "structure_relaxed_by_dft": {"cubic_cell_side_angstrom": 11.047, "positions_angstrom": {"In": [[6.048, 2.406, 8.662], [10.02, 2.703, 7.429], [10.795, 9.079, 10.32], [1.417, 10.649, 2.298], [10.031, 4.335, 1.994], [3.7, 0.236, 10.551], [1.696, 5.317, 4.044], [5.275, 10.632, 7.646], [2.572, 2.797, 1.777], [0.689, 5.559, 7.024], [0.038, 8.722, 5.101], [6.668, 8.227, 5.886], [8.237, 10.648, 9.373], [0.106, 1.627, 10.638], [2.564, 8.282, 8.388], [9.282, 5.848, 4.902]], "O": [[0.606, 4.13, 5.307], [8.945, 0.835, 7.756], [6.927, 1.588, 1.969], [1.994, 9.082, 6.496], [10.908, 6.837, 5.663], [5.182, 6.9, 2.491], [10.451, 10.037, 6.52], [1.422, 9.854, 4.159], [8.688, 10.595, 2.05], [7.64, 8.137, 1.199], [3.092, 4.942, 9.366], [10.906, 0.871, 3.094], [1.631, 6.052, 0.816], [10.476, 4.738, 10.99], [0.166, 1.533, 6.149], [1.301, 1.329, 8.731], [5.033, 10.267, 0.745], [5.436, 1.57, 6.758], [3.194, 3.426, 7.021], [10.654, 5.912, 3.144], [9.486, 2.47, 0.984], [7.53, 3.092, 7.267], [5.313, 1.515, 4.227], [3.35, 4.572, 2.858], [4.426, 1.895, 1.363], [9.643, 4.694, 6.858], [5.335, 6.579, 5.44], [6.353, 0.425, 9.334], [2.168, 7.152, 3.054], [6.407, 3.985, 2.963], [1.685, 3.218, 10.794], [10.255, 8.526, 3.156], [2.518, 5.978, 5.957], [1.104, 9.072, 0.988], [8.311, 9.293, 4.929], [0.766, 4.022, 8.42], [2.43, 2.087, 4.031], [6.318, 7.214, 10.351], [3.823, 9.946, 8.946], [10.221, 7.333, 0.354], [4.753, 4.843, 0.485], [2.916, 0.449, 6.289], [9.66, 2.569, 9.42], [7.205, 9.808, 7.279], [1.018, 6.803, 8.83], [6.808, 3.157, 10.475], [8.053, 1.18, 4.815], [5.689, 4.852, 8.177], [4.115, 1.985, 9.462], [7.486, 4.64, 5.184], [0.849, 3.551, 2.59], [8.328, 5.447, 9.301], [4.212, 7.006, 8.089], [4.996, 3.908, 5.345], [8.022, 6.891, 6.648], [1.084, 9.693, 8.89], [3.944, 7.468, 0.168], [6.213, 9.48, 2.924], [9.986, 10.984, 10.498], [8.809, 8.623, 9.587], [4.933, 9.463, 5.873], [7.761, 6.982, 3.809], [3.62, 10.582, 3.16], [9.45, 3.082, 3.687], [1.959, 0.823, 0.704], [8.142, 5.182, 0.942]], "Sn": [[6.738, 2.683, 5.273], [4.229, 5.356, 6.705], [0.421, 7.42, 1.941], [6.181, 5.709, 3.848], [0.396, 2.416, 4.295], [8.608, 10.811, 6.173], [5.406, 0.296, 2.545], [5.643, 8.367, 1.071], [1.079, 10.966, 7.279], [8.713, 3.845, 10.534], [5.906, 3.282, 1.209], [7.709, 5.128, 7.408], [3.781, 2.168, 5.506], [3.465, 6.169, 1.68], [3.209, 9.868, 5.011], [4.798, 6.017, 9.798], [8.253, 8.914, 2.948], [8.897, 1.373, 2.64], [2.507, 2.974, 8.851], [8.331, 6.972, 10.728], [1.117, 5.23, 10.128]]}}, "run_times": ["melt and quench on the learned potential PET-MAD-S 1.6, 4 runs (98 atoms): 6,487 to 17,999 s each on 4 vCPUs (AMD EPYC).", "melt and quench on the learned potential PET-MAD-S 1.6, 2 runs (103 atoms): 4,149 to 4,386 s each on 16 vCPUs (AMD EPYC, Intel Xeon).", "r²SCAN response to a field in our DFT code, 4 runs (98 to 103 atoms): 29 to 35 s each on one H100."]}